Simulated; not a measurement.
{"series": "Loss of an alkene from X in SiX4, in the gas", "what_changes": "the ligand X", "about": "These values are gathered from the members' own records, and the series may have further members that aren't given here. A pair of members is compared in the methods that have both. The methods disagree on it if two put it in opposite orders, each by more than any stated margin, and it's otherwise too close to tell if one is within that margin. Signs are counted likewise. A percentage is null where the mean size is within the margin. Agreement between methods doesn't show that they're right.", "quantities": [{"quantity": "the reaction's enthalpy at 298 K, in kJ/mol", "methods_and_checks": ["Single points, in Gaussian bases, on PBE0-D3(BJ) structures, with shared vibrational and spin–orbit terms. CCSD(T) is in a triple-zeta basis, with MP2's correction to quadruple zeta. A member may never have been made. The check that follows covers only the members that are marked as within it. On 16 measured enthalpies of reductive elimination (of H2, CH4, SiH4 or a halogen, mostly from groups 13 and 14), ωB97M-V is off by a mean of 11 kJ/mol (3.7%), and passes the marks that were set beforehand."], "members": [{"member": "Si(NHtBu)4 (X = NHtBu, tert-butylamido)", "ωB97M-V": 64.5, "PBE0-D3(BJ)": 69.2, "r²SCAN-D4": 60.4, "ωB97M(2)": 64.6}, {"member": "Si(NEtMe)4 (X = NEtMe, ethylmethylamido)", "ωB97M-V": 82.6, "PBE0-D3(BJ)": 94.7, "r²SCAN-D4": 85.1, "ωB97M(2)": 83.9}, {"member": "Si(NEt2)4 (X = NEt2, diethylamido)", "ωB97M-V": 75.4, "PBE0-D3(BJ)": 82.6, "r²SCAN-D4": 75.9, "ωB97M(2)": 75.8}, {"member": "Si(OEt)4 (X = OEt, ethoxo)", "ωB97M-V": 58.5, "PBE0-D3(BJ)": 69.8, "r²SCAN-D4": 63.0, "ωB97M(2)": 58.6, "CCSD(T)": 52.7}, {"member": "Si(OiPr)4 (X = OiPr, isopropoxo)", "ωB97M-V": 66.3, "PBE0-D3(BJ)": 73.0, "r²SCAN-D4": 68.1, "ωB97M(2)": 67.2, "CCSD(T)": 62.0}, {"member": "Si(OtBu)4 (X = OtBu, tert-butoxo)", "ωB97M-V": 70.5, "PBE0-D3(BJ)": 70.9, "r²SCAN-D4": 67.4, "ωB97M(2)": 68.9}], "agreement": {"margin": 4.0, "all methods": {"on_each_member's_sign": {"agree": 6, "disagree": 0}, "on_each_pair's_order": {"agree": 9, "disagree": 0, "too_close_to_tell": 6}}, "PBE0-D3(BJ) against ωB97M-V": {"on_each_member's_sign": {"agree": 6, "disagree": 0}, "on_each_pair's_order": {"agree": 9, "disagree": 0, "too_close_to_tell": 6}, "mean_difference": 7.07, "mean_absolute_difference_as_percent_of_the_mean_size": 10.1, "mean_absolute_difference_in_changes_between_members_as_percent_of_their_mean_size": 50.1}, "r²SCAN-D4 against ωB97M-V": {"on_each_member's_sign": {"agree": 6, "disagree": 0}, "on_each_pair's_order": {"agree": 12, "disagree": 0, "too_close_to_tell": 3}, "mean_difference": 0.35, "mean_absolute_difference_as_percent_of_the_mean_size": 3.9, "mean_absolute_difference_in_changes_between_members_as_percent_of_their_mean_size": 38.8}, "ωB97M(2) against ωB97M-V": {"on_each_member's_sign": {"agree": 6, "disagree": 0}, "on_each_pair's_order": {"agree": 13, "disagree": 0, "too_close_to_tell": 2}, "mean_difference": 0.2, "mean_absolute_difference_as_percent_of_the_mean_size": 1.1, "mean_absolute_difference_in_changes_between_members_as_percent_of_their_mean_size": 10.9}, "CCSD(T) against ωB97M-V": {"on_each_member's_sign": {"agree": 2, "disagree": 0}, "on_each_pair's_order": {"agree": 1, "disagree": 0}, "mean_difference": -5.05, "mean_absolute_difference_as_percent_of_the_mean_size": 8.1, "mean_absolute_difference_in_changes_between_members_as_percent_of_their_mean_size": 19.2}}}, {"quantity": "the saddle point's enthalpy over the separate reactants at 298 K, in kJ/mol", "methods_and_checks": ["Single points, in Gaussian bases, on PBE0-D3(BJ) structures, with shared vibrational and spin–orbit terms. CCSD(T) is in a triple-zeta basis, with MP2's correction to quadruple zeta. A member may never have been made. The check that follows covers only the members that are marked as within it. A check on 9 measured activation energies (of β-hydride elimination from alkyls of B, Al and Ga, and of the decay of SiH4, Si2H6 and GeH4) missed its marks, as only 5 gave a saddle in PBE0. With ωB97M-V added for such saddles, 9 of the same cases give one, and ωB97M-V is off by a mean of 10 kJ/mol (6.3%), and most on Si2H6, whose saddle lies under its products. Its changes between like molecules are 83% off, and too few are clear for a verdict."], "members": [{"member": "Si(NHtBu)4 (X = NHtBu, tert-butylamido)", "ωB97M-V": 277.2, "PBE0-D3(BJ)": 270.6, "r²SCAN-D4": 267.7, "ωB97M(2)": 280.0}, {"member": "Si(NEtMe)4 (X = NEtMe, ethylmethylamido)", "ωB97M-V": 284.8, "PBE0-D3(BJ)": 282.3, "r²SCAN-D4": 277.3, "ωB97M(2)": 286.1}, {"member": "Si(NEt2)4 (X = NEt2, diethylamido)", "ωB97M-V": 286.9, "PBE0-D3(BJ)": 284.0, "r²SCAN-D4": 279.9, "ωB97M(2)": 288.4}, {"member": "Si(OEt)4 (X = OEt, ethoxo)", "ωB97M-V": 261.1, "PBE0-D3(BJ)": 257.9, "r²SCAN-D4": 242.7, "ωB97M(2)": 261.8, "CCSD(T)": 265.6}, {"member": "Si(OiPr)4 (X = OiPr, isopropoxo)", "ωB97M-V": 249.1, "PBE0-D3(BJ)": 244.3, "r²SCAN-D4": 229.2, "ωB97M(2)": 251.8, "CCSD(T)": 256.7}, {"member": "Si(OtBu)4 (X = OtBu, tert-butoxo)", "ωB97M-V": 231.7, "PBE0-D3(BJ)": 224.9, "r²SCAN-D4": 208.9, "ωB97M(2)": 234.6}], "agreement": {"margin": 4.0, "all methods": {"on_each_member's_sign": {"agree": 6, "disagree": 0}, "on_each_pair's_order": {"agree": 14, "disagree": 0, "too_close_to_tell": 1}}, "PBE0-D3(BJ) against ωB97M-V": {"on_each_member's_sign": {"agree": 6, "disagree": 0}, "on_each_pair's_order": {"agree": 14, "disagree": 0, "too_close_to_tell": 1}, "mean_difference": -4.47, "mean_absolute_difference_as_percent_of_the_mean_size": 1.7, "mean_absolute_difference_in_changes_between_members_as_percent_of_their_mean_size": 8.6}, "r²SCAN-D4 against ωB97M-V": {"on_each_member's_sign": {"agree": 6, "disagree": 0}, "on_each_pair's_order": {"agree": 14, "disagree": 0, "too_close_to_tell": 1}, "mean_difference": -14.2, "mean_absolute_difference_as_percent_of_the_mean_size": 5.3, "mean_absolute_difference_in_changes_between_members_as_percent_of_their_mean_size": 31.3}, "ωB97M(2) against ωB97M-V": {"on_each_member's_sign": {"agree": 6, "disagree": 0}, "on_each_pair's_order": {"agree": 14, "disagree": 0, "too_close_to_tell": 1}, "mean_difference": 1.98, "mean_absolute_difference_as_percent_of_the_mean_size": 0.7, "mean_absolute_difference_in_changes_between_members_as_percent_of_their_mean_size": 4.2}, "CCSD(T) against ωB97M-V": {"on_each_member's_sign": {"agree": 2, "disagree": 0}, "on_each_pair's_order": {"agree": 1, "disagree": 0}, "mean_difference": 6.05, "mean_absolute_difference_as_percent_of_the_mean_size": 2.4, "mean_absolute_difference_in_changes_between_members_as_percent_of_their_mean_size": 25.8}}}]}